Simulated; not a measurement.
{"formula": "Cd4Te3Se", "space_group": "P-43m", "property": "point defect", "of": {"defect": "Cd vacancy"}, "method": {"name": "HSE06 supercell at one k-point, with the atoms held where r²SCAN+rVV10 left them after a search in PBEsol, and corrected for its size", "program": "VASP 6.6.1, with our DFT code for the band gap and the permittivities, and pydefect 0.10.1 for the correction", "known_error": "This sort of defect wasn't checked systematically, but donors' levels deeper than 0.1 eV were 0.3 eV from measured ones on average, and anion vacancies' 0.5 eV; it binds localised holes less deeply than our study in r²SCAN, by up to 2 eV in the widest gaps."}, "notes": ["Charges from +4 to −2 were calculated, in a supercell of 48 atoms whose images lie 11.1 Å apart. There, at one mean-value k-point, away from Γ, VASP relaxed 32 defect structures with PBEsol, and then, with r²SCAN+rVV10, the best at each charge that the defect held. A relaxation stops, often at its first step in the second functional, once it is predicted to gain under 4 meV more in the first or 8 meV in the second, and that gain is counted. One that runs out of steps may have up to 50 meV left. The size correction (after Kumagai and Oba) uses a static permittivity of 10.5.", "Only the nearest neighbours are listed, so longer bonds may be left out.", "The remaining notes are on the crystal's structure and ground state.", "Without spin–orbit coupling, a narrow gap in r²SCAN+rVV10 of a compound of Sb, Te, Hg or Tl can be too wide as well as too narrow.", "With spin–orbit coupling a gap in r²SCAN+rVV10 is usually too narrow, so it needn't be nearer the real one than the gap without."], "caution": "Some of these results are doubtful; see the notes after them.", "structure": {"cell": {"a": 6.414}, "sites": [["Cd", "4e", 0.2409, 0.2409, 0.2409], ["Te", "3c", 0, 0.5, 0.5], ["Se", "1a", 0, 0, 0]], "relaxed_in": "r²SCAN+rVV10", "starting_structure": "an ordered model of a disordered alloy, made by putting other elements into a structure from the Materials Project or the Crystallography Open Database and relaxing it with the learned potential PET-OMat"}, "values": {"host_band_gap_eV": 1.44, "stable_charges": [2, 0, -2], "further_charges_may_be_stable": true, "transition_levels": [{"charges": "+2/0", "above_valence_band_eV": 0.3, "below_conduction_band_eV": 1.15}, {"charges": "0/-2", "above_valence_band_eV": 0.6, "below_conduction_band_eV": 0.84}]}, "ground_state": {"method": "r²SCAN+rVV10", "program": "our DFT code", "energy_above_hull_meV_per_atom": 11, "magnetic_order": "none"}, "notes_on_the_results": {"notes": ["VASP then ran HSE06 on seven of the defect's structures and on the perfect cell, with the atoms held. Those are the states that were stable in r²SCAN or might become so, and the hybrid hasn't tested any other charge. The valence-band top is the perfect cell's highest level, moved by r²SCAN's step from its k-point to the true top, and the gap of 1.4 eV is HSE06's by our DFT code. These values leave out spin–orbit coupling, which narrows the ground state's gap by 0.23 eV.", "A hybrid can put a charge's structures and spins in another order than r²SCAN+rVV10 does, and tends to favour bonds between anions. So any other one that r²SCAN+rVV10 had relaxed was to be repeated too, if by r²SCAN+rVV10's differences of energy it would come within 0.2 eV of being stable in HSE06, within 0.5 eV at a charge that HSE06 hadn't yet run, or within 0.8 eV where it has more such bonds than r²SCAN+rVV10's choice. That added one run, at a charge of +2, but that changes none of the stable states.", "As the Fermi level rises through the gap, the defect's charge goes from +2 to 0, then −2. (+2/0) lies 0.30 eV above the valence-band top and 1.15 eV below the conduction-band bottom. It takes more than one electron at once (negative U), and there the charge +1 lies 0.45 eV higher. (0/−2) lies 0.60 eV above the valence-band top and 0.84 eV below the conduction-band bottom. It takes more than one electron at once, but there the charge −1 lies 0.06 eV higher, so near that a negative U isn't shown.", "Counting from the valence-band top, the study from r²SCAN+rVV10's energies, in the same gap, has (+2/0) at 0.15 eV; (0/−1) unsettled at 0.22 eV; (−1/−2) at 0.69 eV. That study's energy at a charge of −1 isn't plain r²SCAN's, whose self-interaction tends to spread a carrier. The trapped hole's energy is taken from its orbital, as calculated in the same structure without that carrier.", "At a charge of −2, its nearest Se (at first 2.68 Å away) moves about 0.1 Å inwards, and its 3 nearest Te (at first 2.81 Å away) move about 0.3 Å inwards. At a charge of 0, its nearest Se (at first 2.68 Å away) moves about 0.15 Å inwards, and its 3 nearest Te (at first 2.81 Å away) move by 0.3 to 0.6 Å inwards, and two Te have formed a bond of 2.83 Å. At a charge of +2, one Te atom nearby moves 2.3 Å towards the site, and then has 2 Te at 2.79 Å.", "With self-interaction taken out, the study in r²SCAN traps a hole 0.69 eV from the valence-band top, at a charge of −1. Methods can differ by half an eV or more on such a carrier, even on one structure.", "At a charge of 0 or above, the vacancy's holes can bond the anions around it in many ways. So further starting structures brought those anions together, or moved one towards the empty site. The most promising new structures, if any, were also relaxed in r²SCAN+rVV10, and count where it finds them clearly lower. A still lower one isn't ruled out. That near the valence-band top, and at so high a charge, (+2/0) may not lie in the gap at all, given the error of the correction for the cell's size.", "Another form of this crystal is 3 meV per atom lower, so this one may be unstable to a distortion that this supercell can't hold."]}, "run_times": {"this_property": ["Our DFT code, r²SCAN single point, 2 runs (8 atoms): 7 s (32 k-points) and 11 s (128 k-points) on 4 vCPUs (AMD EPYC).", "Our DFT code, r²SCAN single point with band energies, 3 runs (8 atoms): from 4 s (32 k-points, bands at 2 k-points) to 10 s (5×5×5 k-mesh, bands at 4 k-points) on 4 vCPUs (AMD EPYC), summing to 21 s.", "Our DFT code, HSE06 single point (8 atoms, 54 k-points): 25 s on 16 vCPUs (AMD EPYC).", "Our DFT code, r²SCAN DFPT Γ-point phonons, permittivity and Born charges with their ground state (8 atoms, 5×5×5 k-mesh, 7×7×7 k-mesh for the density and further k-points of its own for the field's response): 68 s on 16 vCPUs (AMD EPYC).", "pydefect, finite-size charge corrections, 47 runs: 2 to 3 s each on 4 vCPUs, summing to 98 s.", "Its runs, timed or not, include those on the perfect crystal, and the semilocal search for the defect's structures."]}}